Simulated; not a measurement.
{"formula": "CoW2Cl10", "space_group": "Cc", "property": "electronic permittivity and Born charges", "method": {"name": "HSE06 perturbation theory, with the ions held, on the structure from r²SCAN+U+rVV10 (U = 2.3 eV on Co and 3 eV on W), in its magnetic order", "program": "dft", "known_error": "In our tests of HSE06 on 15 magnetic insulators, beside four in which it gave no value or didn't finish, the electronic permittivity was typically 6% from the measured one, and no crystal's mean error was much over 10%, except in two compounds of Eu, whose values were 20 and 51% too high, but no tested crystal was made of layers or chains or had a moment on a 4d or 5d metal."}, "notes": ["The indices and the reflectance, at normal incidence, hold well below the gap and above the vibrations, and the polarisability is by Clausius and Mossotti's relation. A single permittivity is a mean over directions, and the single index and the reflectance follow from the mean electronic permittivity. The principal indices are listed lowest first, and the birefringence is their spread.", "Tensors have x along a and y in the plane of a and b, and a Born tensor is that of the atom at its site's listed position, with a row for each direction of the field. An element's sites are numbered in the structure's order.", "The structure's stability wasn't tested in HSE06.", "The values leave out spin–orbit coupling.", "The remaining notes are on the crystal's structure and ground state.", "The magnetic orders were compared without spin–orbit coupling, which is strong on W, and can change which is lowest.", "r²SCAN+U+rVV10 can choose the wrong magnetic order, or give one to a crystal that really has none.", "With a U, an order of the d orbitals can distort a crystal far more than it really does."], "caution": "Some of these results are doubtful; see the notes after them.", "structure": {"cell": {"a": 6.169, "b": 17.815, "c": 11.764, "beta": 101.45}, "sites": [["Co", "4a", 0, 0.0404, 0], ["W", "4a", 0.0034, 0.2452, 0.0012], ["W", "4a", 0.0045, 0.4516, 0.0019], ["Cl", "4a", 0.1123, 0.1524, 0.8833], ["Cl", "4a", 0.1165, 0.3452, 0.8838], ["Cl", "4a", 0.1359, 0.0466, 0.3784], ["Cl", "4a", 0.1365, 0.4533, 0.3837], ["Cl", "4a", 0.1605, 0.2486, 0.388], ["Cl", "4a", 0.3468, 0.2506, 0.1142], ["Cl", "4a", 0.3669, 0.045, 0.1197], ["Cl", "4a", 0.3739, 0.4533, 0.1253], ["Cl", "4a", 0.3921, 0.1549, 0.6192], ["Cl", "4a", 0.3931, 0.3473, 0.619]], "relaxed_in": "r²SCAN+U+rVV10 (U = 2.3 eV on Co and 3 eV on W)", "starting_structure": "a calculated one from the Materials Project"}, "values": {"electronic_permittivity": 5.3, "refractive_index": 2.3, "principal_refractive_indices": [1.887, 2.107, 2.811], "birefringence": 0.925, "reflectance_below_the_gap": 0.156, "electronic_polarisability_Å3_per_formula_unit": 44.6, "electronic_permittivity_tensor": [[4.35, 0, 0.27], [0, 7.9, 0], [0.27, 0, 3.65]], "born_charges_e": [{"site": "Co", "mean": 2.59, "tensor": [[2.55, 0.08, 0.01], [0.03, 3.95, 0.05], [0.08, 0, 1.27]]}, {"site": "W1", "mean": 5.21, "tensor": [[5.17, 0, 0.93], [0.05, 6.13, -0.01], [0.91, 0.01, 4.34]]}, {"site": "W2", "mean": 2.12, "tensor": [[2.77, -0.02, 0.14], [-0.04, 1.78, 0.06], [0.07, 0.02, 1.81]]}, {"site": "Cl1", "mean": -1.28, "tensor": [[-0.54, 0.36, 0.32], [0.46, -2.57, -0.96], [0.31, -0.47, -0.73]]}, {"site": "Cl2", "mean": -0.57, "tensor": [[-0.51, -0.12, 0.36], [-0.6, -0.5, 0.68], [0.36, 0.19, -0.7]]}, {"site": "Cl3", "mean": -1.01, "tensor": [[-1.48, -0.4, -0.3], [-1.24, -0.85, -0.23], [-0.25, 0.2, -0.71]]}, {"site": "Cl4", "mean": -1.13, "tensor": [[-1.09, 0.47, -0.02], [0.83, -1.7, -0.55], [-0.04, -0.35, -0.61]]}, {"site": "Cl5", "mean": -0.95, "tensor": [[-1.64, -0.12, -0.92], [1.16, -0.27, 0.83], [-0.9, -0.05, -0.94]]}, {"site": "Cl6", "mean": -0.95, "tensor": [[-1.65, -0.11, -0.94], [1.15, -0.27, 0.84], [-0.89, -0.04, -0.94]]}, {"site": "Cl7", "mean": -1.19, "tensor": [[-1.16, 0.48, 0], [0.89, -1.8, -0.58], [-0.03, -0.34, -0.62]]}, {"site": "Cl8", "mean": -1.0, "tensor": [[-1.4, -0.4, -0.29], [-1.2, -0.86, -0.31], [-0.25, 0.18, -0.74]]}, {"site": "Cl9", "mean": -0.57, "tensor": [[-0.48, -0.09, 0.35], [-0.46, -0.52, 0.57], [0.35, 0.19, -0.7]]}, {"site": "Cl10", "mean": -1.26, "tensor": [[-0.54, 0.39, 0.36], [0.46, -2.52, -0.85], [0.3, -0.46, -0.72]]}]}, "ground_state": {"method": "r²SCAN+U+rVV10", "program": "dft", "energy_above_hull_meV_per_atom": 18, "magnetic_order": "ferrimagnetic", "kind_of_order_is_decided_in_this_method": false}, "notes_on_the_results": {"notes": ["Light that passes straight through the layers has indices of 2.080 and 2.811, which differ by 0.731.", "Where the gap without exact exchange is narrow or closed, as it is here, HSE06's electronic permittivity can be far off.", "The remaining notes are on the crystal's structure and ground state.", "The crystal's relaxation moved far from the starting structure.", "The crystal's structure is within 0.1 Å of space group C2/c.", "The crystal's relaxation began in space group C2/c with 26 atoms in the primitive cell, and didn't keep that symmetry.", "The magnetic order is undecided, since the lowest states are too close to rank with confidence.", "A U works against bonds between atoms of Mo or W, and favours moments in their place. In this crystal, atoms of Mo or W have moments, and their polyhedra share edges or faces. Not all such neighbours really bond. But if these do, their moments, their couplings and the gap may be false, and a form with shorter bonds may be more stable.", "The gap in r²SCAN+U+rVV10 may be too narrow, but a U on Mo or W can also open a gap in a crystal that is really a metal."]}, "run_times": {"this_property": ["HSE06 single point (26 atoms, 16 k-points, spin-polarised): 39 min on 16 vCPUs (Intel Xeon).", "HSE06 DFPT permittivity and Born charges with their ground state (26 atoms, 16 k-points, further k-points of its own for the field's response, spin-polarised): 35 min on 32 vCPUs (AMD EPYC).", "Together these used 29 vCPU-hours."]}}